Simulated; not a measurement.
{"formula": "Cs2CaPu3O12", "space_group": "P-1", "property": "Bader charges", "method": {"name": "r²SCAN+U (U = 1 eV on Pu), with Bader's analysis of the density", "program": "our DFT code", "known_error": "In our tests on over 100 crystals, our DFT code's and VASP's mean charges of an element differed by 0.01 e in the median, and by about 0.3 e at most, in perchlorates, where our DFT code's match a calculation with all the electrons."}, "notes": ["Sites are numbered by element in the order of the structure's list, and are given only where an element's atoms differ by 0.05 e or more.", "A Bader charge is not an oxidation state: in a salt it's usually smaller, and in an alloy it also counts how the atoms share the space.", "Our own script averages the atoms' charges, and gives any maximum of the density on a bond between two like atoms of a non-metal or metalloid to those atoms.", "The values leave out spin–orbit coupling.", "The remaining notes are on the crystal's structure and ground state.", "With spin–orbit coupling a gap in r²SCAN+U is usually too narrow, so it needn't be nearer the real one than the gap without.", "r²SCAN+U can choose the wrong magnetic order, or give one to a crystal that really has none.", "With a U, an order of the f orbitals can distort a crystal far more than it really does."], "caution": "The crystal's structure or ground state is in some doubt; see the notes after the results.", "structure": {"cell": {"a": 7.627, "b": 7.641, "c": 7.679, "alpha": 62.6, "beta": 63.52, "gamma": 63.11}, "sites": [["Cs", "2i", 0.3956, 0.3703, 0.3762], ["Ca", "1a", 0, 0, 0], ["Pu", "1b", 0, 0, 0.5], ["Pu", "1c", 0, 0.5, 0], ["Pu", "1d", 0.5, 0, 0], ["O", "2i", 0.0701, 0.7092, 0.6603], ["O", "2i", 0.0726, 0.6483, 0.0755], ["O", "2i", 0.0891, 0.0555, 0.6525], ["O", "2i", 0.3049, 0.3164, 0.925], ["O", "2i", 0.3207, 0.9319, 0.2907], ["O", "2i", 0.3502, 0.9236, 0.9262]], "relaxed_in": "r²SCAN+U (U = 1 eV on Pu)", "starting_structure": "a calculated one from the Alexandria database"}, "values": {"mean_charges_e": {"Cs": 0.93, "Ca": 1.65, "Pu": 2.77, "O": -0.99}, "charges_of_unlike_sites_e": {"Pu1": 2.8, "Pu2": 2.72, "Pu3": 2.8, "O1": -0.99, "O2": -0.97, "O3": -0.95, "O4": -1.05, "O5": -1.01, "O6": -0.96}, "mean_basin_volumes_Å3": {"Cs": 40.7, "Ca": 11.8, "Pu": 13.5, "O": 16.8}}, "ground_state": {"method": "r²SCAN+U", "program": "our DFT code", "energy_above_hull_meV_per_atom": 38, "magnetic_order": "ferrimagnetic", "kind_of_order_is_decided_in_this_method": false}, "notes_on_the_results": {"notes": ["The remaining notes are on the crystal's structure and ground state.", "The crystal's relaxation began in space group R-3m with 18 atoms in the primitive cell, and didn't keep that symmetry.", "The ground state's moments on plutonium are the spins alone, without the orbital moments that spin–orbit coupling brings. The real moments on plutonium, and their order, may be quite different, or they may vanish.", "The magnetic order is undecided, since the lowest states are too close to rank with confidence."]}, "run_times": {"this_property": ["Our DFT code, r²SCAN+U single point with Bader charges (18 atoms, 144 k-points, spin-polarised): 1.7 min on 16 vCPUs (Intel Xeon)."]}}